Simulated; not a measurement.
{"formula": "C12H6N4O2Zn", "space_group": "Pc", "property": "band gap", "method": {"name": "HSE06, without phonons or spin–orbit coupling, but for the values that name the coupling", "program": "dft", "known_error": "In our tests on 150 semiconductors to which it gave 1 to 4 eV, HSE06 missed the measured gap by 0.3 eV on average, and was up to about 1 eV too narrow in ionic ones."}, "notes": ["Coordinates of k are in the reciprocal axes of the conventional cell."], "structure": {"cell": {"a": 4.766, "b": 10.628, "c": 10.413, "beta": 100.11}, "sites": [["Zn", "2a", -0.0048, 0.1453, -0.0009], ["C", "2a", 0.0223, 0.041, 0.7297], ["C", "2a", 0.0879, 0.7317, 0.2223], ["C", "2a", 0.1439, 0.5015, 0.2208], ["C", "2a", 0.1538, 0.1503, 0.6805], ["C", "2a", 0.2046, 0.3774, 0.6764], ["C", "2a", 0.2509, 0.3965, 0.1707], ["C", "2a", 0.3404, 0.1382, 0.5892], ["C", "2a", 0.3864, 0.6348, 0.0817], ["C", "2a", 0.4247, 0.4079, 0.0743], ["C", "2a", 0.4509, 0.2434, 0.5403], ["C", "2a", 0.4966, 0.475, 0.5332], ["C", "2a", 0.5352, 0.2932, 0.0195], ["O", "2a", 0.398, 0.1908, 0.0115], ["O", "2a", 0.7757, 0.301, 0.9837], ["N", "2a", 0.8126, 0.0776, 0.3524], ["N", "2a", 0.83, 0.1407, 0.2488], ["N", "2a", 0.9311, 0.0364, 0.8442], ["N", "2a", 0.9605, 0.0691, 0.1692], ["H", "2a", 0.0107, 0.4934, 0.2949], ["H", "2a", 0.2059, 0.3041, 0.2061], ["H", "2a", 0.3986, 0.0457, 0.5583], ["H", "2a", 0.5924, 0.233, 0.4701], ["H", "2a", 0.6355, 0.4672, 0.4616], ["H", "2a", 0.9368, 0.2796, 0.788]], "relaxed_in": "r²SCAN+rVV10", "starting_structure": "a measured one from the Crystallography Open Database"}, "values": {"band_gap_eV": 3.09, "gap_type": "indirect, but nearly direct", "valence_top_at": "zone-boundary point k = (0.5, 0, 0)", "conduction_bottom_at": "zone-boundary point k = (0, 0.5, 0)", "least_direct_gap_eV": 3.12, "least_direct_gap_at": "zone-boundary point k = (0.5, 0.5, 0)", "band_gap_with_spin_orbit_eV": 3.09}, "ground_state": {"method": "r²SCAN+rVV10", "program": "dft", "energy_above_hull_meV_per_atom": 232, "band_gap_eV": 2.48, "magnetic_order": "none"}, "notes_on_the_results": {"notes": ["Spin–orbit coupling doesn't change the gap in r²SCAN on this structure, and so is taken not to change HSE06's."]}, "run_times": {"this_property": ["HSE06 single point with band energies (50 atoms, 20 k-points, bands at 7 k-points): 1.8 min on 16 vCPUs (AMD EPYC).", "r²SCAN single point, 2 runs (50 atoms): 14 s (20 k-points) and 35 s (84 k-points) on 16 vCPUs (AMD EPYC).", "r²SCAN single point with band energies, 2 runs (50 atoms, 20 k-points): 26 s (bands at 50 k-points) and 32 s (bands at 67 k-points) on 16 vCPUs (AMD EPYC).", "r²SCAN+SOC single point with band energies (50 atoms, 20 k-points, with a search for the band edges over many further k-points): 2.1 min on 16 vCPUs (AMD EPYC).", "Together these used 91 vCPU-minutes.", "Of these, the runs added for a study of the band edges with spin–orbit coupling (methods run: r²SCAN, r²SCAN+SOC) used 63 vCPU-minutes.", "A calculation may also rest on runs that weren't added for it."]}}